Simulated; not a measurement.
{"formula": "Ba2ZnN2", "space_group": "I4/mmm", "property": "point defect", "of": {"defect": "La on Ba's site"}, "method": {"name": "HSE06 supercell at one k-point, with the atoms held where r²SCAN left them after a search in PBEsol, and corrected for its size", "program": "VASP 6.6.1, with our DFT code for the band gap and the permittivities, and pydefect 0.10.1 for the correction"}, "notes": ["Charges from +1 to −1 were calculated, in a supercell of 60 atoms whose images lie 11.8 Å apart. There, at one mean-value k-point, away from Γ, VASP relaxed ten defect structures with PBEsol, and then, with r²SCAN, the best at each charge that the defect held. A relaxation stops, often at its first step in the second functional, once it is predicted to gain under 4 meV more in the first or 8 meV in the second, and that gain is counted. One that runs out of steps may have up to 50 meV left. The size correction (after Kumagai and Oba) uses a static permittivity of 23 to 32 by axis.", "Only the nearest neighbours are listed, so longer bonds may be left out.", "A shallow level's depth isn't the hybrid's own, since the model takes its mass and permittivity from the study in r²SCAN."], "caution": "Some of these results are doubtful; see the notes after them.", "values": {"host_band_gap_eV": 1.28, "stable_charges": [1, 0], "further_charges_may_be_stable": true, "transition_levels": [{"charges": "+1/0", "above_valence_band_eV": 1.26, "below_conduction_band_eV": 0.01, "kind": "shallow donor"}]}, "structure": {"cell": {"a": 4.175, "c": 12.904}, "sites": [["Ba", "4e", 0, 0, 0.3444], ["Zn", "2a", 0, 0, 0], ["N", "4e", 0, 0, 0.1409]], "relaxed_in": "r²SCAN", "starting_structure": "a measured one from the Crystallography Open Database"}, "ground_state": {"method": "r²SCAN", "program": "our DFT code", "energy_above_hull_meV_per_atom": 0, "magnetic_order": "none"}, "notes_on_the_results": {"notes": ["VASP then ran HSE06 on two of the defect's structures and on the perfect cell, with the atoms held. Those are the states that were stable in r²SCAN or might become so, with any other spin that lay lowest in PBEsol but that neither of the two could hold, and the hybrid hasn't tested any other charge. The valence-band top is the perfect cell's highest level, moved by r²SCAN's step from its k-point to the true top, and the gap of 1.3 eV is HSE06's by our DFT code.", "As the Fermi level rises through the gap, the defect's charge goes from +1 to 0. (+1/0) is shallow: no deeper state of its electron was found, and a hydrogen-like model with a calculated band mass of 0.68 free-electron masses binds it by roughly 0.012 eV. No negative state was found to be stable in the gap.", "Counting from the valence-band top, the study from r²SCAN's energies, in the same gap, has (+1/0) shallow, about 0.012 eV from the conduction-band bottom by a hydrogen-like model.", "At a charge of +1, it has 5 N at 2.32 to 2.73 Å, where Ba had 5 N at 2.63 to 2.96 Å.", "In HSE06 some of the charge is in a band at a charge of 0, so that state is left out.", "Where La has a partly filled d or f shell, its levels are less sure, since its structures and spins come from semilocal functionals, and a hybrid too can misplace such a shell. At a charge of −1 the extra electrons spread widely from each of the search's usual starting structures that settled in PBEsol, whose conduction band lies too low. So four distorted starting structures were relaxed again at a k-point where that band lies 0.45 eV higher. None gave a settled structure with those electrons localised in the gap. A DX centre isn't ruled out.", "These further numbers aren't settled. A state at a charge of 0 isn't counted, since some of the charge is in a band. If it is counted, then by HSE06's own states, at +1 and 0, (+1/0) lies 0.15 eV inside the conduction band. The energy of so spread an electron depends on the cell. At its one k-point, the perfect crystal's lowest empty level lies 0.29 eV above the conduction-band bottom, and the electron gains up to 0.10 eV by exchange with itself.", "The remaining notes are on the crystal's structure and ground state.", "At its size, the gap in r²SCAN is typically 20 to 40% too narrow, by our tests, and can be under half the real one."], "on_the_method": {"known_error": "Twenty donors' levels were 0.13 eV from measured ones on average, but the eight deeper than 0.1 eV were 0.3 off and the worst 1.2."}}, "run_times": {"this_property": ["Our DFT code, r²SCAN single point (5 atoms, 100 k-points): 3 s on 4 vCPUs (Intel Xeon 6975P-C).", "Our DFT code, HSE06 single point with band energies (5 atoms, 147 k-points, bands at 1 k-point): 31 s on 16 vCPUs (AMD EPYC).", "Our DFT code, r²SCAN single point with band energies (5 atoms, 147 k-points, bands at 4 k-points): 6 s on 4 vCPUs (AMD EPYC).", "Our DFT code, r²SCAN DFPT Γ-point phonons, permittivity and Born charges with their ground state (5 atoms, 400 k-points, further k-points of its own for the field's response): 21 s on 16 vCPUs (AMD EPYC).", "pydefect, finite-size charge corrections, 10 runs: 2 to 4 s each on 4 vCPUs (AMD EPYC), summing to 29 s.", "Its runs, timed or not, include those on the perfect crystal, and the semilocal search for the defect's structures."]}}